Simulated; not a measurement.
{"formula": "Ba2Ti6O13", "space_group": "C2/m", "property": "relaxed structure and formation energy", "method": {"name": "r²SCAN+U (U = 1.4 eV on Ti)", "program": "dft", "known_error": "On oxides and halides with a U in our tests, it missed measured formation enthalpies by 0.03 eV per atom and volumes by 1% on average."}, "notes": ["A learned potential took the relaxation's first steps, and DFT finished it. No distortion of lower symmetry was looked for, except any that an order of spins or orbitals brings, so the crystal may be unstable against one.", "The hull is built from a list of measured and predicted phases of these elements, in the same method. Most of those were relaxed by a learned potential and then loosely by DFT, which in a few left the potential's cell as it was.", "The energies of the metals with a U, and of O₂, F₂ and Cl₂, each have a shift that is fitted to measured formation enthalpies.", "A label such as Ti1 counts that element's sites, in the structure's order.", "The formation energy is relative to bcc Ba, Ti's fitted energy and O₂'s fitted energy.", "Our list of phases has no other structure of this formula, so none was compared.", "A non-collinear magnetic order, of which none was calculated, may be lower.", "Its gap is called direct or indirect in the zone of the magnetic cell, which is twice as large as the crystal's primitive cell and folds its bands.", "In our tests on six oxides and oxyhalides of Ti or V with one d electron, the gap in r²SCAN with a U was 0.1 to 0.7 eV too narrow in three, but about 0.8 too wide in the three whose measured gaps are only 0.1 to 0.2 eV.", "r²SCAN+U can choose the wrong magnetic order, or give one to a crystal that really has none.", "A U can give moments to a compound with one d electron that really has none, as it does the metal SrVO₃, and VO₂, whose ions really pair."], "caution": "Some of these results are doubtful; see the notes after them.", "values": {"formation_energy_eV_per_atom": -3.346, "energy_above_hull_meV_per_atom": 0, "band_gap_eV": 0.79, "gap_is_direct": false, "least_direct_gap_eV": 0.86, "density_g_per_cm3": 4.74, "volume_Å3_per_atom": 12.84, "magnetic_order": "antiferromagnetic", "kind_of_order_is_decided_in_this_method": true, "net_moment_μB_per_formula_unit": 0.0, "dimensions_of_bonding": 3, "is_polar": false, "nearest_neighbours_Å": {"Ti–O": 1.79, "Ba–O": 2.73}, "neighbours": {"Ba": "11 O at 2.73 to 3.27 Å", "Ti1": "6 O at 1.88 to 2.08 Å [TiO₆ octahedron, uneven bonds, angles 79 to 99°]", "Ti2": "6 O (2 at 1.79 to 1.82 and 4 at 2.04 to 2.19 Å, the nearest two 107° apart) [TiO₆ octahedron, uneven bonds, angles 79 to 107°]", "Ti3": "6 O at 1.86 to 2.16 Å [TiO₆ octahedron, uneven bonds, angles 77 to 108°]", "O1": "2 Ti at 1.92 Å (180° apart) and 4 Ba at 3.02 Å", "O2 and O3": "2 Ti (1 at 1.79 to 1.82 and 1 at 2.08 to 2.12 Å) (105° apart) and 2 Ba at 2.73 to 2.80 Å", "O4": "2 Ti at 1.86 and 1.88 Å (164° apart) and 2 Ba at 2.86 Å", "O5": "4 Ti (2 at 2.01, 1 at 2.04 and 1 at 2.19 Å) and 1 Ba at 3.27 Å", "O6": "4 Ti (2 at 2.04, 1 at 2.14 and 1 at 2.16 Å)", "O7": "3 Ti (2 at 1.98 and 1 at 2.06 Å) and 2 Ba at 3.00 and 3.09 Å"}, "shortest_distances_of_other_pairs_Å": {"Ti–Ti": 2.92, "Ba–Ti": 3.57, "Ba–Ba": 3.95}, "lowest_mixture_of_other_formulas": [{"formula": "Ba4Ti12O27", "space_group": "C2/m", "share_of_atoms": 0.719, "formation_energy_eV_per_atom": -3.366, "structure_is_from": "the Materials Project"}, {"formula": "Ba2Ti13O22", "space_group": "C2/m", "share_of_atoms": 0.191, "formation_energy_eV_per_atom": -3.213, "structure_is_from": "the Materials Project"}, {"formula": "BaTiO3", "space_group": "R3m", "share_of_atoms": 0.09, "formation_energy_eV_per_atom": -3.412, "structure_is_from": "the Materials Project"}], "energy_above_that_mixture_meV_per_atom": -5}, "structure": {"cell": {"a": 15.177, "b": 3.954, "c": 9.086, "beta": 98.39}, "sites": [["Ba", "4i", 0.4491, 0, 0.2246], ["Ti", "4i", 0.1206, 0, 0.0991], ["Ti", "4i", 0.1688, 0, 0.4435], ["Ti", "4i", 0.2472, 0, 0.7787], ["O", "2a", 0, 0, 0], ["O", "4i", 0.0709, 0, 0.3011], ["O", "4i", 0.13, 0, 0.6202], ["O", "4i", 0.1697, 0, 0.9201], ["O", "4i", 0.2357, 0, 0.2461], ["O", "4i", 0.2996, 0, 0.57], ["O", "4i", 0.3754, 0, 0.8896]], "relaxed_in": "r²SCAN+U (U = 1.4 eV on Ti)", "before_relaxation": {"source": "a calculated one from the Materials Project", "space_group": "C2/m", "cell": {"a": 15.04, "b": 3.964, "c": 9.106, "beta": 98.11}, "sites": [["Ba", "4i", 0.4478, 0, 0.2208], ["Ti", "4i", 0.1215, 0, 0.1001], ["Ti", "4i", 0.1694, 0, 0.4437], ["Ti", "4i", 0.2478, 0, 0.7766], ["O", "2a", 0, 0, 0], ["O", "4i", 0.0715, 0, 0.302], ["O", "4i", 0.1311, 0, 0.6221], ["O", "4i", 0.1736, 0, 0.9204], ["O", "4i", 0.241, 0, 0.2465], ["O", "4i", 0.3008, 0, 0.5693], ["O", "4i", 0.3735, 0, 0.8889]]}}, "notes_on_the_results": {"notes": ["One compound that might be among its lowest competing phases, BaTi₇O₁₄ (from the Materials Project, space group P-1, with 88 atoms in its primitive cell), went uncalculated, so the energy above the hull may be too low.", "The relaxed crystal is itself among the listed phases, one from the Materials Project, and the Materials Project or the COD lists a sample in its space group.", "Occupations of the d shells' natural orbitals, out of 1 for each spin, with U = 1.4 eV on Ti: Ti1, 0.29, 0.27, 0.24, 0.17, 0.16 in both spins; Ti2, 0.30, 0.27, 0.20, 0.19, 0.16 in both spins; Ti3, majority 0.77, 0.25, 0.22, 0.14 × 2 and minority 0.23, 0.21, 0.13 × 2, 0.11."]}, "run_times": {"relaxation_and_ground_state": ["r²SCAN+U single point, 2 runs (21 atoms, 36 k-points, spin-polarised): 39 s to 2.1 min each on 4 vCPUs (AMD EPYC).", "r²SCAN+U single point, 22 runs: from 12 s (21 atoms, 108 k-points, light settings) to 6.4 min (42 atoms, 60 k-points, spin-polarised, light settings) on 16 vCPUs, summing to 33 min.", "r²SCAN+U search for the lowest filling of the orbitals (21 atoms, 10 k-points, spin-polarised, light settings): 2.3 min on 4 vCPUs (AMD EPYC).", "r²SCAN+U relaxation, 3 runs: from 2.7 min (21 atoms, 144 k-points, 12 steps) to 6.8 min (42 atoms, 45 k-points, spin-polarised, 8 steps) on 16 vCPUs (AMD EPYC), summing to 16 min.", "r²SCAN+U single point with band energies, 2 runs (42 atoms, 80 k-points, spin-polarised): 3.5 min (bands at 82 k-points) and 6.4 min (bands at 180 k-points) on 16 vCPUs (AMD EPYC).", "Together these used 16 vCPU-hours."]}}